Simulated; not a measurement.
{"film": "amorphous Ga–Zn oxide (Ga:Zn = 2:1)", "defect": "one N in place of an O", "series": "N atoms in place of O in amorphous Ga–Zn oxide (Ga:Zn = 2:1), from site to site", "method": "Plane-wave PAW DFT in our DFT code, at the one k-point (¼, ¼, ¼) and at the film's own fixed lattice. r²SCAN found the structures, with the middle of a smooth cutoff at 330 eV in the searches and then at 540 eV. HSE06, DD-PBE0 and HISS are single points at those structures, at 510 eV. DD-PBE0 has 1/ε∞ = 0.313 of exact exchange, by the film's calculated ε∞, and HISS is a double range-separated hybrid. An even number of electrons was relaxed without spin, and then tested for a lower magnetic state in r²SCAN, but not in the hybrids. \"HSE06, relaxed\" is no single point, but has each structure converged again in HSE06. At each charge DFT relaxed starting structures about the site. Where a first round of those gave a form of the wanted sort, with an even number of electrons, a learned potential proposed more. The lowest form of that sort was taken, which needn't be the lowest in the cell. Where hops were searched, it then settled, step by step, into any lower minimum that it reaches with its charge kept, either over less than 0.2 eV or, if that minimum is no hop away, by a way no higher than its lowest hop. The film wasn't annealed about it. At −1 it's the ion N³⁻ at the chosen O's site, or within 2.5 Å of it. At 0 that N has one hole, and at +1 it's bonded to a neighbouring O, wherever the two then lie. A lone N with two holes, or one that is bonded to several O, wasn't searched. A single hole counts as trapped if two atoms have at least 0.45 of its spin in r²SCAN, by Hirshfeld's moments. r²SCAN tends to spread a hole, and to distort the film too little about it. It may find none where a hybrid would, and the hybrids' single points may bind one too weakly. That, or a missed form, would make the correlation energy U too low. A formation energy has the Fermi level at the same method's conduction edge, counts N from ½N₂ and O from ½O₂ at rest, and has Kumagai and Oba's correction for a charge's images. A level (q/q′) is the Fermi level at which those charges' lowest forms tie. Unless they say otherwise, levels are counted from the same method's conduction edge in the perfect cell, with its atoms at rest, so a positive one is in the band. The valence edge is that cell's highest filled level, and a level under it means that the holes would rather be in the band. Two charges' forms may lie at different places, and what is calculated from both then includes the energy of that move. The edges are from a 2×2×2 mesh through Γ. Electrons that spread over more than a quarter of the atoms are the band's, and give no value. Atoms' charges and spins, lengths and harmonic wavenumbers are r²SCAN's, the last with all but the defect's own atoms held. A free energy adds the ideal gases, those atoms' modes and an O₂'s spin states, less the chosen O's three modes for each O of the film that those atoms include or replace, and no other change in the film's vibrations or edges. To see whether the glass itself had relaxed, each of r²SCAN's forms was undone and relaxed, which can miss a gain. A form one hop away wasn't, and may include one. It's the end of a hop that was recorded, and others may end lower. In, Ga and Zn count as bonded to O, F or N within 2.65, 2.35 and 2.5 Å, and to Cl within 0.35 more. Two anions are bonded within 2.1 Å, or 2.3 with Cl. A metal's count of O leaves out an added O₂. Its bond to O is broken or made if it passes that length by 0.15 Å on both sides. Coordinates are in Å from the middle of the defect's anions, or from the O that has most of a lone hole, as are a form's distances to the chosen site and to other forms. The film's change leaves out any atom that is added or taken out, with its bonds.", "film's_making": "The film is modelled by 8 cubic, periodic and stoichiometric cells of 168 atoms, with no surface and no hydrogen of their own. A learned potential cooled each from a melt, at 10 K/ps from 1,900 to 700 K, at no pressure. r²SCAN relaxed the cells to zero pressure, though a cube keeps a shear stress of about 1 GPa, and aged them: it put a vacancy (neutral, and +2) or a proton at each O, or a hydride beside each metal atom, relaxed, undid that and relaxed again, and kept any form that was over 0.04 eV lower with no O–O or metal–metal bond. A wider search can still find lower ones. A sputtered or ALD film isn't made so, and its structure may differ.", "known_errors": "At 30 sites of ten such defects in three compositions, r²SCAN's search was repeated with up to twice the starts and other random shakes. Of their 55 forms, 51 kept their energy within 0.05 eV. The other four differed by 0.3 to 0.5 eV (20 to 35% of r²SCAN's mean gap), two each way, so a search can miss a lower form. In cells four times as large, relaxed again in r²SCAN at the lower cutoff and with no new search, 55 formation energies moved by 0.13 eV, and 39 levels by 0.12 (root mean squares; both about 9% of that gap). Those of charged added O, of two holes and of two trapped electrons moved by up to 0.5. At the same structures, 16 r²SCAN levels differed in VASP by 0.04 eV, and 47 formation energies by 0.08 (root mean squares; 3 and 6% of that gap). From each method's conduction edge, 27 two-electron levels of added O, and of N, F or Cl in an O's place, lay on average 0.60 eV higher in r²SCAN than in the RPA with G₀W₀'s edge, and 0.42 higher in HSE06 (20 and 14% of G₀W₀'s gap). DD-PBE0's and HISS's differed from the RPA's by 2 and 4% of it (root mean squares).", "lab_check": "No energy or level of this defect in an amorphous film was compared with a measurement, so those and their trends with composition are unchecked. In crystals, the enthalpies of making Zn₃N₂, GaN and InN from their metals' oxides and N₂, with O₂ given off, were compared with measured ones, at 298 K and with r²SCAN's harmonic modes. HSE06's were 8% too low (0.39 eV for each N; a root mean square), which misses our bar of 0.2 eV, DD-PBE0's 8%, r²SCAN's 6% and HISS's 3%. HSE06's changes between metals were off by 22% of the measured changes, within our bar of 50%. In crystalline ZnO, the (0/−1) level's depth under the conduction edge was compared with a measured optical threshold. HSE06's was 45% too shallow (0.95 eV), which misses our bar of 0.3 eV, r²SCAN's 72%, DD-PBE0's 30% and HISS's 27%, though a threshold can overstate a level's depth. There HSE06 puts most of the neutral form's hole on N, as is observed. The level's change between oxides is unchecked. HSE06's gap of amorphous InGaZnO₄ is 21% under measured ones, and DD-PBE0's and HISS's are 8 to 9% over.", "cell": {"atoms": "Ga48 Zn24 O96", "side_Å": 12.8, "film's_density_g/cm³": 5.08}, "site": "cell 4, site 161 (Ga2Zn), an O that was chosen at random, apart from its cell's others", "that_O_in_the_perfect_film": {"its_metals_(and_how_many_O_each_has)": "Ga at 1.82 Å (4 O), Ga at 1.95 Å (5 O), Zn at 1.98 Å (4 O)", "Bader_charge_e": -1.31, "electron's_potential_energy_over_the_mean_at_O_eV": 0.25, "atoms_within_3.5_Å_of_it_xyz": "O 0.00 0.00 0.00; Ga -1.08 -0.89 -1.16; Ga 0.20 0.87 1.73; Zn 1.87 -0.36 -0.53; O 2.16 0.81 1.23; O -0.83 -0.51 2.65; O -1.31 -2.55 -0.47; O 1.74 0.67 -2.26; O -0.44 2.46 -1.64; O -0.76 2.44 1.59; O -0.21 -1.34 -2.86; O -2.42 -0.02 -2.11; Ga -1.28 2.95 -0.09; O 1.54 -3.00 0.66"}, "cell's_gap_eV": {"r²SCAN": 1.93, "HSE06": 3.16, "DD-PBE0": 4.5, "HISS": 4.12, "HSE06, relaxed": 3.23}, "calculated_static_permittivity_in_the_correction": 10.4, "charges": [{"charge": "+1", "starting_structures": "33", "it_is": "N bonded to an O", "bonds": ["O–N at 1.530 Å"], "its_anions": [{"atom": "O", "its_metals_(and_how_many_O_each_has)": "Ga at 1.90 Å (4 O), Zn at 2.11 Å (4 O)", "Bader_charge_e": -0.89}, {"atom": "N", "its_metals_(and_how_many_O_each_has)": "Ga at 1.90 Å (3 O), Zn at 2.10 Å (3 O), Ga at 2.11 Å (4 O)", "Bader_charge_e": -0.91}], "from_the_chosen_site_Å": 1.28, "film's_change": {"furthest_move": "Ga by 1.40 Å", "move_over_0.5_Å": "1 Ga, 1 O and 2 Zn", "bonds_broken": "1 Ga–O and 1 Zn–O", "bonds_made": "1 Ga–O and 1 Zn–O"}, "atoms_within_3.5_Å_xyz": "O -0.11 0.64 -0.40; N 0.11 -0.64 0.40; Ga -0.85 -1.93 -0.62; Ga -1.07 1.85 0.72; Ga 0.51 -0.09 2.39; Zn 2.06 -1.34 0.03; Zn -1.38 0.59 -2.08; O -0.54 1.45 2.42; O 2.30 -0.45 -1.75; O -2.15 -1.16 -1.69; O 2.42 -0.27 1.85; O 0.16 -2.29 -2.28; O -2.87 1.59 0.58; Ga 1.05 -0.83 -3.08", "its_own_atoms'_wavenumbers_cm⁻¹": [767, 673, 525, 418, 328, 296], "highest_filled_Kohn–Sham_level,_where_it's_over_the_valence_edge_and_lies_at_the_defect,_from_the_conduction_edge_eV": {"HSE06, relaxed": -3.04}, "formation_energy_eV": {"r²SCAN": 5.07, "HSE06": 5.29, "DD-PBE0": 5.93, "HISS": 5.98, "HSE06, relaxed": 5.32}, "of_which_the_images'_correction_in_r²SCAN_eV": 0.13, "to_add_for_a_free_energy_eV": {"against": "1 bar of N₂ and 0.2 bar of O₂", "100 °C": -0.05}}, {"charge": "0", "starting_structures": "7, of which 1 shared their charge with a band, or had no bond to hold it", "its_anions": [{"atom": "N", "its_metals_(and_how_many_O_each_has)": "Ga at 1.89 Å (3 O), Zn at 1.96 Å (3 O), Ga at 2.01 Å (4 O)", "Bader_charge_e": -1.13, "spin": 0.8}], "atoms_with_at_least_0.1_of_the_hole's_spin": [{"atom": "N", "its_metals_(and_how_many_O_each_has)": "Ga at 1.89 Å (3 O), Zn at 1.96 Å (3 O), Ga at 2.01 Å (4 O)", "Bader_charge_e": -1.13, "spin": 0.8, "is_the_defect's_own_atom": true}], "from_the_chosen_site_Å": 0.04, "film's_change": {"furthest_move": "O by 0.18 Å"}, "atoms_within_3.5_Å_xyz": "N 0.00 0.00 0.00; Ga -1.13 -0.87 -1.23; Zn 1.81 -0.44 -0.60; Ga 0.23 0.95 1.75; O 2.19 0.89 1.29; O -0.80 -0.47 2.65; O -0.40 2.33 -1.57; O -1.32 -2.53 -0.50; O 1.77 0.66 -2.31; O -0.76 2.52 1.61; O -0.21 -1.33 -2.90; Ga -1.28 2.98 -0.09; O -2.44 -0.04 -2.22; O 1.55 -3.00 0.63", "formation_energy_eV": {"r²SCAN": 4.24, "HSE06": 4.33, "DD-PBE0": 4.33, "HISS": 4.39, "HSE06, relaxed": 4.31}}, {"charge": "−1", "starting_structures": "25", "it_is": "a nitride ion", "its_anions": [{"atom": "N", "its_metals_(and_how_many_O_each_has)": "Ga at 1.83 Å (3 O), Zn at 1.89 Å (2 O), Ga at 1.90 Å (4 O)", "Bader_charge_e": -1.57}], "from_the_chosen_site_Å": 0.16, "film's_change": {"furthest_move": "Ga by 0.34 Å"}, "atoms_within_3.5_Å_xyz": "N 0.00 0.00 0.00; Ga -1.12 -1.00 -1.05; Zn 1.66 -0.64 -0.64; Ga 0.15 0.71 1.75; O 2.17 0.74 1.52; O -0.89 -0.67 2.74; O -0.46 2.42 -1.68; O -0.78 2.34 1.68; O 1.78 0.47 -2.36; Ga -1.24 2.75 -0.05; O -1.38 -2.72 -0.45; O -0.25 -1.52 -2.82; O -2.47 -0.23 -2.10; Ga 1.32 2.24 -2.10", "its_own_atoms'_wavenumbers_cm⁻¹": [792, 584, 286], "highest_filled_Kohn–Sham_level,_where_it's_over_the_valence_edge_and_lies_at_the_defect,_from_the_conduction_edge_eV": {"r²SCAN": -0.65, "HSE06": -1.6, "DD-PBE0": -2.86, "HISS": -2.39, "HSE06, relaxed": -1.61}, "formation_energy_eV": {"r²SCAN": 3.85, "HSE06": 3.55, "DD-PBE0": 3.01, "HISS": 3.26, "HSE06, relaxed": 3.52}, "of_which_the_images'_correction_in_r²SCAN_eV": 0.15, "to_add_for_a_free_energy_eV": {"against": "1 bar of N₂ and 0.2 bar of O₂", "100 °C": -0.05}}], "between_the_charges'_forms_in_r²SCAN_Å": {"+1 and 0": 1.3, "+1 and −1": 1.2, "0 and −1": 0.2}, "levels_from_the_conduction_edge_eV": {"(+1/−1)": {"r²SCAN": -0.61, "HSE06": -0.87, "DD-PBE0": -1.46, "HISS": -1.36, "HSE06, relaxed": -0.9}, "(+1/0)": {"r²SCAN": -0.83, "HSE06": -0.96, "DD-PBE0": -1.6, "HISS": -1.59, "HSE06, relaxed": -1.01}, "(0/−1)": {"r²SCAN": -0.39, "HSE06": -0.78, "DD-PBE0": -1.32, "HISS": -1.13, "HSE06, relaxed": -0.79}}, "those_levels_over_the_valence_edge_eV": {"(+1/−1)": {"r²SCAN": 1.32, "HSE06": 2.29, "DD-PBE0": 3.04, "HISS": 2.76, "HSE06, relaxed": 2.33}, "(+1/0)": {"r²SCAN": 1.1, "HSE06": 2.2, "DD-PBE0": 2.91, "HISS": 2.53, "HSE06, relaxed": 2.22}, "(0/−1)": {"r²SCAN": 1.54, "HSE06": 2.38, "DD-PBE0": 3.18, "HISS": 2.99, "HSE06, relaxed": 2.44}}, "correlation_energy_U,_the_second_electron's_level_less_the_first's_eV": {"r²SCAN": 0.44, "HSE06": 0.18, "DD-PBE0": 0.27, "HISS": 0.46, "HSE06, relaxed": 0.22}, "stablest_of_these_charges_at_the_conduction_edge,_before_any_hop": {"r²SCAN": "−1", "HSE06": "−1", "DD-PBE0": "−1", "HISS": "−1", "HSE06, relaxed": "−1"}, "those_methods_agree_on_it": true, "formation_energy_of_this_site's_bare_vacancy,_before_any_settling_elsewhere,_by_charge_eV": {"+2": {"r²SCAN": 4.27, "HSE06": 4.59, "DD-PBE0": 5.75, "HISS": 5.63, "HSE06, relaxed": 4.66}, "0": {"r²SCAN": 3.93, "HSE06": 3.76, "DD-PBE0": 3.88, "HISS": 4.18, "HSE06, relaxed": 3.75}}, "energy_of_filling_it_from_½N₂,_with_electrons_at_the_conduction_edge_eV": {"from charge 0 to −1": {"r²SCAN": -0.08, "HSE06": -0.2, "DD-PBE0": -0.87, "HISS": -0.92, "HSE06, relaxed": -0.23}, "from charge +2 to −1": {"r²SCAN": -0.42, "HSE06": -1.04, "DD-PBE0": -2.74, "HISS": -2.37, "HSE06, relaxed": -1.14}}, "note_on_the_runs": "A run of rough relaxations has up to four, with the time of all and the steps of the longest.", "run_times": ["rough r²SCAN relaxations of a search, in our DFT code, 32 runs (168 atoms): 88 to 3,173 s each on 4 vCPUs (AMD EPYC, Intel Xeon).", "relaxations with a learned potential, and not DFT, 2 runs (168 atoms): 6 to 10 s each on one shared H100.", "r²SCAN relaxation and single point, in our DFT code, 3 runs (168 atoms): 226 to 341 s each on 8 vCPUs (AMD EPYC, Intel Xeon).", "single points in HSE06, DD-PBE0, HISS, with the search for lower states, in our DFT code, 3 runs (168 atoms): 39 to 89 s each on one H100.", "HSE06 relaxation and single point, in our DFT code, 3 runs (168 atoms): 22 to 42 s each on one H100.", "r²SCAN force constants by finite differences, in our DFT code, 3 runs (168 atoms): 168 to 1,370 s each on 8 vCPUs (AMD EPYC, Intel Xeon).", "the molecule N₂ in each method, with its modes, in our DFT code (2 atoms): 212 s on 8 vCPUs (Intel Xeon).", "the molecule O₂ in each method, in our DFT code (2 atoms): 43 s on one H200.", "rough r²SCAN relaxations of a search, in our DFT code (168 atoms): 7 s on one H200.", "r²SCAN relaxation and single point, in our DFT code (168 atoms): 10 s on one H200.", "single points in HSE06, DD-PBE0, HISS, with the search for lower states, in our DFT code (168 atoms): 38 s on one H200.", "HSE06 relaxation and single point, in our DFT code (168 atoms): 18 s on one H200.", "single points in r²SCAN, HSE06, DD-PBE0, HISS, with the search for lower states, in our DFT code (168 atoms): 110 s on one H200.", "single points in HSE06, with the search for lower states, in our DFT code (168 atoms): 33 s on one H200."]}